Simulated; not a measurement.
{"material": "amorphous SiO₂/largely crystalline HfO₂ with an oxide layer of 50% Ge and 50% Rb, at 3.6×10¹⁴ cations/cm²", "family": "thinner and thicker dipole layers between amorphous silica and largely crystalline hafnia", "design": {"dopant": "Rb", "codopant": "Ge", "share": 50, "cations": 4}, "added_cations_1e14_per_cm2": {"Ge": 1.81, "Rb": 1.81}, "method": "Learned potentials made this structure. NEP89 quenched the two films, and PET-MAD relaxed them, and then, with every mass set to 25 u, melted the middle of the stack at 5000 K, held it at 3200 K for 4.5 ps, cooled it to 1400 K in 9 ps and then to 100 K, and relaxed it. r²SCAN at 500 eV (PAW, Γ point, dipole correction) then relaxed it for up to 12 steps, towards 0.12 eV/Å. Atoms tagged 0 stayed where the potentials put them, and those tagged 2 moved as one body. The undoped stacks' and crystalline oxides' values were calculated beforehand in the DFT code, with the same PAW files. A threshold shift is the vacuum step of a blank, which is the same stack with a layer of HfO₂, less this stack's. The blank's layer has as many cations as this one. What HSE06 adds to the blank is taken from a blank with eight. No cell was tested for whether bonds still join the silica to the hafnia.", "check_against_measurements": "At this dose the method failed its check. With La, Al and Y, mean shifts from the blank were 0.165 V off, where predicting no shift gives 0.166, though the three came out in the measured order. From the stack with no layer, which wasn't the check's zero, they were 0.05 V off. The measured values were interpolated or scaled from other doses, and the other elements and quantities are unchecked at this one. No measured shift was compared for Ge. No measured shift was compared for Rb.", "limits": "There is no silicon channel, gate metal or fixed charge, and the layer was put at the interface by hand. The potentials have no explicit long-range electrostatics. PET-MAD's energies favour large dipoles more than r²SCAN's do, so it probably exaggerates differences between layers. The slab's free faces can set its gap. The melt's height is fixed by an assumed volume for each oxide, which the added thickness mostly repeats.", "note": "This is one small glass. Its step scatters from glass to glass by 0.6 to 1.2 V, depending on the layer, so only the mean of many is a prediction. A state's shares are as the DFT code divides it among the atoms, and another division would give other shares.", "zero_of_the_shifts": "The blank only adds HfO₂ to HfO₂, which should shift nothing, yet its vacuum step lies 0.21 ± 0.05 V from that of the stack with no layer, for an unknown cause. So the zero of these shifts is unsure by about that much, and those from the blank were mostly more negative than the measured ones.", "threshold_shift_of_all_cells_V": {"mean": -0.811, "standard_error": 0.086, "cells": 125, "mean_from_the_stack_with_no_layer": -0.596}, "r2SCAN": {"vacuum_step_hafnia_less_silica_eV": 0.558, "slab_gap_eV": 3.673, "highest_filled_state_shares": {"O": 0.95, "Si": 0.01, "Hf": 0.05, "Ge": 0.0, "Rb": 0.0}, "lowest_empty_state_shares": {"O": 0.68, "Si": 0.29, "Hf": 0.0, "Ge": 0.01, "Rb": 0.02}, "threshold_shift_V": -2.1, "largest_force_left_eV_per_angstrom": 0.094, "dopants": {"Ge": {"effective_coordination_number": 3.95, "oxygen_bond_angstrom": 1.74, "share_of_its_oxygens_on_Si": 0.5, "share_of_its_oxygens_on_Hf": 0.5}, "Rb": {"effective_coordination_number": 7.4, "oxygen_bond_angstrom": 3.061, "share_of_its_oxygens_on_Si": 0.76, "share_of_its_oxygens_on_Hf": 0.35}}, "Si_O_Si_bridges": 41, "oxygens_on_one_Si": 14, "O_O_bonds": 0}, "structure_from_the_learned_potentials": {"cell_angstrom": [10.5, 10.5, 28.0], "elements": "O Si Si Si O O O Si O O O O O O O Si O O Si Si O O Si O O Si O O Si O Si O Si O Si O O O Si O O O O O Si Si O O O Si O O O O Si O O Si O O O O O Si O Si O Si Si Si O O O O O Hf O Hf O O Hf Hf Hf Hf Hf O O O Hf O O O O Hf O Hf O O O O O O O O O O O O O Hf O Hf Hf O Hf Hf O O O O Hf Hf O O O Hf O O Hf O Hf Hf Hf O O O Hf O O O O Hf O O O O O O Ge O Rb Ge Rb", "tags": "111010100110101011000100100011101000011111101111011010101000010100111010111121111111212121222221221212221222122122211111211122211122221122122121111111111", "positions_angstrom": [[8.599, 7.951, 10.532], [7.477, 9.1, 10.457], [2.24, 5.616, 13.947], [6.634, 8.382, 7.546], [1.223, 1.548, 15.12], [3.826, 2.789, 8.861], [7.937, 0.144, 10.598], [9.465, 2.589, 8.314], [0.504, 2.255, 7.85], [9.016, 6.816, 12.805], [1.51, 4.884, 8.871], [0.215, 10.23, 7.808], [6.356, 8.762, 11.552], [9.564, 5.928, 6.126], [4.988, 8.799, 13.812], [0.152, 10.073, 6.172], [10.362, 5.969, 10.657], [6.979, 2.721, 10.393], [8.408, 1.641, 5.877], [4.251, 2.934, 7.321], [5.741, 6.997, 7.548], [9.524, 3.244, 14.289], [5.97, 5.375, 7.469], [7.142, 5.053, 6.405], [9.594, 5.864, 17.527], [5.689, 0.572, 6.139], [8.088, 7.968, 7.003], [10.138, 7.206, 8.437], [1.827, 1.622, 11.405], [3.527, 5.229, 10.341], [6.727, 4.345, 10.435], [8.391, 1.663, 7.512], [2.745, 4.008, 9.637], [6.766, 9.087, 8.988], [2.854, 0.858, 6.185], [1.548, 0.157, 5.513], [4.211, 0.313, 5.469], [1.43, 0.764, 10.044], [0.752, 6.321, 9.362], [7.147, 7.446, 17.086], [5.613, 4.562, 11.547], [8.374, 1.889, 12.469], [0.63, 1.766, 12.464], [4.683, 4.481, 7.022], [8.959, 6.504, 11.226], [5.424, 7.905, 12.585], [7.794, 8.721, 14.22], [9.393, 2.222, 9.897], [3.076, 2.492, 6.26], [8.089, 6.172, 16.815], [1.989, 7.245, 9.959], [6.43, 4.784, 8.905], [7.956, 5.293, 10.89], [9.149, 4.119, 7.917], [7.893, 7.14, 13.948], [2.651, 0.53, 7.795], [4.247, 7.402, 11.581], [9.586, 7.378, 6.904], [9.504, 0.503, 5.478], [8.792, 3.213, 5.478], [6.974, 1.133, 5.288], [2.154, 3.089, 10.805], [6.045, 9.573, 6.633], [8.14, 2.447, 13.999], [5.433, 1.809, 7.176], [8.686, 4.574, 6.424], [3.077, 0.886, 12.187], [8.173, 1.729, 10.895], [2.949, 6.555, 11.121], [1.196, 0.878, 8.429], [8.277, 6.198, 15.176], [10.424, 8.464, 6.006], [8.42, 2.844, 18.978], [3.196, 2.722, 17.022], [1.309, 2.72, 19.006], [9.889, 9.165, 18.534], [10.096, 1.316, 20.896], [3.186, 3.99, 18.585], [6.399, 6.676, 13.238], [7.367, 4.794, 17.226], [6.33, 10.094, 14.643], [10.205, 4.117, 18.521], [1.402, 1.641, 17.119], [6.562, 8.871, 18.403], [6.596, 5.095, 22.285], [10.34, 0.475, 17.68], [4.847, 9.047, 22.649], [4.725, 2.495, 19.073], [4.847, 7.679, 21.179], [6.059, 9.983, 16.586], [3.092, 3.844, 20.699], [6.596, 6.562, 20.89], [10.099, 3.844, 20.702], [10.095, 5.093, 22.288], [3.094, 1.315, 20.894], [8.472, 1.525, 17.286], [4.843, 3.798, 22.65], [1.348, 9.043, 22.651], [6.487, 2.165, 17.264], [10.095, 6.563, 20.895], [4.89, 7.808, 19.092], [1.348, 3.797, 22.662], [1.345, 0.986, 22.712], [8.346, 0.99, 22.71], [8.067, 10.37, 18.321], [8.342, 6.241, 22.708], [6.603, 3.842, 20.702], [4.847, 0.988, 22.704], [4.82, 4.993, 18.409], [4.846, 2.429, 21.178], [6.603, 9.092, 20.696], [4.686, 1.086, 17.276], [1.345, 7.678, 21.176], [1.345, 6.24, 22.709], [8.346, 7.68, 21.177], [1.17, 6.899, 17.0], [7.99, 1.212, 15.108], [10.318, 8.336, 16.797], [1.621, 4.121, 13.821], [2.697, 0.16, 17.54], [10.096, 10.34, 22.282], [3.256, 8.928, 18.558], [5.86, 0.788, 12.996], [6.939, 3.514, 14.108], [3.098, 6.564, 20.894], [6.598, 10.344, 22.281], [10.098, 9.093, 20.695], [10.094, 2.904, 16.986], [6.37, 3.766, 18.557], [8.374, 7.982, 19.157], [1.345, 2.431, 21.185], [8.348, 2.433, 21.183], [3.095, 10.34, 22.281], [8.351, 3.798, 22.66], [2.909, 7.773, 17.022], [1.263, 8.124, 19.026], [3.095, 5.092, 22.286], [6.599, 1.314, 20.891], [4.902, 10.254, 18.72], [4.848, 6.24, 22.712], [8.349, 9.047, 22.652], [5.379, 4.542, 13.475], [3.095, 9.092, 20.694], [1.52, 5.162, 18.148], [1.398, 6.425, 15.056], [2.056, 6.298, 12.438], [4.117, 3.07, 13.472], [3.846, 5.621, 14.182], [4.291, 1.371, 13.478], [4.425, 0.766, 15.135], [4.69, 0.301, 9.988], [0.645, 2.719, 13.981], [0.411, 9.258, 14.22]]}, "structure_after_r2SCAN": {"cell_angstrom": [10.5, 10.5, 28.0], "elements": "O Si Si Si O O O Si O O O O O O O Si O O Si Si O O Si O O Si O O Si O Si O Si O Si O O O Si O O O O O Si Si O O O Si O O O O Si O O Si O O O O O Si O Si O Si Si Si O O O O O Hf O Hf O O Hf Hf Hf Hf Hf O O O Hf O O O O Hf O Hf O O O O O O O O O O O O O Hf O Hf Hf O Hf Hf O O O O Hf Hf O O O Hf O O Hf O Hf Hf Hf O O O Hf O O O O Hf O O O O O O Ge O Rb Ge Rb", "tags": "111010100110101011000100100011101000011111101111011010101000010100111010111121111111212121222221221212221222122122211111211122211122221122122121111111111", "positions_angstrom": [[8.521, 7.83, 10.452], [7.487, 9.059, 10.441], [2.124, 5.601, 13.839], [6.634, 8.382, 7.546], [1.004, 1.55, 14.958], [3.826, 2.789, 8.861], [8.025, 0.082, 10.577], [9.465, 2.589, 8.314], [0.504, 2.255, 7.85], [8.963, 6.801, 12.74], [1.506, 4.885, 8.798], [0.215, 10.23, 7.808], [6.335, 8.793, 11.515], [9.564, 5.928, 6.126], [4.878, 8.793, 13.706], [0.152, 10.073, 6.172], [10.362, 5.933, 10.617], [6.938, 2.644, 10.292], [8.408, 1.641, 5.877], [4.251, 2.934, 7.321], [5.741, 6.997, 7.548], [9.39, 3.327, 14.132], [5.97, 5.375, 7.469], [7.142, 5.053, 6.405], [9.332, 5.894, 17.406], [5.689, 0.572, 6.139], [8.088, 7.968, 7.003], [10.138, 7.206, 8.437], [1.728, 1.631, 11.345], [3.51, 5.21, 10.296], [6.719, 4.276, 10.413], [8.391, 1.663, 7.512], [2.716, 4.004, 9.595], [6.766, 9.087, 8.988], [2.854, 0.858, 6.185], [1.548, 0.157, 5.513], [4.211, 0.313, 5.469], [1.368, 0.719, 10.023], [0.747, 6.305, 9.328], [6.876, 7.481, 16.827], [5.595, 4.531, 11.493], [8.254, 1.88, 12.414], [0.487, 1.794, 12.334], [4.683, 4.481, 7.022], [8.936, 6.416, 11.182], [5.369, 7.913, 12.495], [7.682, 8.731, 14.084], [9.379, 2.224, 9.887], [3.076, 2.492, 6.26], [7.851, 6.211, 16.673], [1.982, 7.24, 9.88], [6.43, 4.784, 8.905], [8.007, 5.137, 10.881], [9.149, 4.119, 7.917], [7.804, 7.148, 13.842], [2.651, 0.53, 7.795], [4.23, 7.415, 11.451], [9.586, 7.378, 6.904], [9.504, 0.503, 5.478], [8.792, 3.213, 5.478], [6.974, 1.133, 5.288], [2.061, 3.08, 10.711], [6.045, 9.573, 6.633], [8.021, 2.483, 13.918], [5.433, 1.809, 7.176], [8.686, 4.574, 6.424], [2.961, 0.887, 12.112], [8.149, 1.688, 10.846], [2.932, 6.552, 11.045], [1.196, 0.878, 8.429], [8.139, 6.177, 15.052], [10.424, 8.464, 6.006], [8.124, 2.837, 18.778], [2.9, 2.724, 16.807], [1.015, 2.718, 18.793], [9.591, 9.139, 18.32], [9.787, 1.315, 20.669], [2.895, 3.998, 18.363], [6.324, 6.673, 13.115], [7.117, 4.842, 17.08], [6.212, 10.104, 14.509], [9.91, 4.116, 18.326], [1.115, 1.63, 16.964], [6.277, 8.866, 18.203], [6.287, 5.094, 22.058], [10.061, 0.442, 17.477], [4.538, 9.046, 22.422], [4.429, 2.501, 18.847], [4.538, 7.678, 20.952], [5.889, 10.041, 16.419], [2.782, 3.844, 20.472], [6.287, 6.562, 20.663], [9.79, 3.843, 20.475], [9.786, 5.092, 22.061], [2.785, 1.314, 20.667], [8.195, 1.499, 17.152], [4.534, 3.797, 22.423], [1.039, 9.043, 22.424], [6.213, 2.203, 17.043], [9.786, 6.562, 20.668], [4.592, 7.808, 18.85], [1.039, 3.796, 22.435], [1.036, 0.985, 22.484], [8.037, 0.989, 22.483], [7.8, 10.365, 18.208], [8.033, 6.241, 22.482], [6.294, 3.841, 20.475], [4.538, 0.987, 22.476], [4.523, 4.986, 18.126], [4.537, 2.428, 20.951], [6.294, 9.091, 20.469], [4.419, 1.116, 17.1], [1.036, 7.677, 20.949], [1.036, 6.239, 22.482], [8.037, 7.68, 20.95], [0.897, 6.902, 16.83], [7.847, 1.225, 14.976], [10.026, 8.318, 16.571], [1.54, 4.096, 13.629], [2.426, 0.17, 17.335], [9.787, 10.34, 22.055], [2.965, 8.937, 18.339], [5.737, 0.797, 12.848], [6.808, 3.523, 14.058], [2.788, 6.563, 20.667], [6.289, 10.343, 22.054], [9.789, 9.092, 20.468], [9.795, 2.89, 16.801], [6.077, 3.782, 18.343], [8.071, 7.945, 18.923], [1.036, 2.43, 20.958], [8.039, 2.432, 20.956], [2.786, 10.339, 22.054], [8.042, 3.797, 22.433], [2.608, 7.826, 16.774], [0.968, 8.095, 18.792], [2.786, 5.092, 22.059], [6.29, 1.314, 20.664], [4.621, 10.255, 18.501], [4.538, 6.24, 22.485], [8.04, 9.046, 22.425], [5.278, 4.569, 13.42], [2.786, 9.091, 20.467], [1.23, 5.15, 17.937], [1.196, 6.362, 14.899], [2.016, 6.318, 12.339], [4.035, 3.1, 13.278], [3.722, 5.613, 14.124], [4.185, 1.405, 13.35], [4.258, 0.779, 14.975], [4.77, 0.392, 10.038], [0.494, 2.755, 13.841], [0.464, 9.284, 14.114]]}, "run_times": ["melt and quench of 2 cells with the learned potential PET-MAD, 64 runs (153 atoms): 1,929 to 5,661 s each on 4 vCPUs (AMD EPYC, Intel Xeon).", "r²SCAN relaxation, 128 runs (153 atoms): 96 to 841 s each on 16 vCPUs (AMD EPYC, Intel Xeon).", "HSE06 single point, 4 runs (153 atoms): 446 to 728 s each on 16 vCPUs (AMD EPYC, Intel Xeon)."]}